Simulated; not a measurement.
{"series": "Capture at the (0/-1) level of P_Si in α-quartz SiO₂, alone and with a neighbouring defect", "what_changes": "the neighbour", "about": "These values are gathered from the members' own records, and the series may have further members that aren't given here. A pair of members is compared in the methods that have both. The methods disagree on it if two put it in opposite orders, each by more than any stated margin, and it's otherwise too close to tell if one is within that margin. Signs are counted likewise. A percentage is null where the mean size is within the margin. Agreement between methods doesn't show that they're right.", "quantities": [{"quantity": "the level above the valence band, in eV", "methods_and_checks": ["DFT, in supercells of 120 to 224 sites, with the screened hybrid HSE06, r²SCAN with 1/ε∞ of exact exchange (DD-r²SCAN), the middle-range hybrid HISS and plain r²SCAN. Each has its own band edges and its own curves, along the line between the two charges' minima. A small v is a vacancy. HSE06's levels passed their lab check, missing 55 measured ones, mostly in Si, Ge and GaN, by 0.13 eV on average (10% of the gap), while HISS's and r²SCAN's failed it. HSE06's differences within a host missed by 0.14 eV, nearly their own mean size, its only three in oxides were about 0.4 eV too shallow, and no gate oxide or silicon nitride was checked."], "members": [{"member": "P_Si–v_O", "note": "Its own record has further notes.", "HSE06": 6.13, "DD-r²SCAN": 8.1, "HISS": 7.02, "r²SCAN": 5.3}, {"member": "P_Si–H_i", "note": "-1 is never the stable charge. Its own record has further notes.", "HSE06": 7.36, "DD-r²SCAN": 9.18, "HISS": 8.23, "r²SCAN": 6.31}, {"member": "B_Si–P_Si", "note": "-1 is never the stable charge. Its own record has further notes.", "HSE06": 7.5, "DD-r²SCAN": 9.37, "HISS": 8.41, "r²SCAN": 6.47}, {"member": "C_O–P_Si", "note": "Its own record has further notes.", "HSE06": 5.06, "DD-r²SCAN": 6.99, "HISS": 5.92}, {"member": "Mg_Si–P_Si", "note": "Its own record has further notes.", "HSE06": 2.21, "DD-r²SCAN": 4.05, "HISS": 2.88, "r²SCAN": 1.63}, {"member": "P_Si–S_O", "note": "0 is never the stable charge. Its own record has further notes. In P_Si–S_O(-1), S has left its site.", "HSE06": 5.57, "HISS": 6.35, "r²SCAN": 4.73}, {"member": "Ga_Si–P_Si", "note": "-1 is never the stable charge. Its own record has further notes.", "HSE06": 7.55, "DD-r²SCAN": 9.4, "HISS": 8.45, "r²SCAN": 6.52}, {"member": "Ge_Si–P_Si", "note": "0 is never the stable charge. Its own record has further notes.", "HSE06": 5.49, "DD-r²SCAN": 7.39, "HISS": 6.29, "r²SCAN": 4.61}, {"member": "As_Si–P_Si", "note": "-1 is never the stable charge. Its own record has further notes.", "HSE06": 7.37, "r²SCAN": 6.41}, {"member": "P_Si–Zr_Si", "note": "0 is never the stable charge. Its own record has further notes.", "HSE06": 4.83, "DD-r²SCAN": 6.64, "HISS": 5.54, "r²SCAN": 4.0}]}, {"quantity": "the mean of the two charges' relaxation energies, in eV", "methods_and_checks": ["DFT, in supercells of 120 to 224 sites, with the screened hybrid HSE06, r²SCAN with 1/ε∞ of exact exchange (DD-r²SCAN), the middle-range hybrid HISS and plain r²SCAN. Each has its own band edges and its own curves, along the line between the two charges' minima. A small v is a vacancy. These missed their lab check: 20 in HSE06, mostly in GaN, were too large by 0.17 eV on average (53% of their mean), as an offset and not a factor, though changes within a host were good to 28%."], "members": [{"member": "P_Si–v_O", "note": "Its own record has further notes.", "DD-r²SCAN": 1.51, "HISS": 1.53, "r²SCAN": 1.41}, {"member": "P_Si–H_i", "note": "-1 is never the stable charge. Its own record has further notes. HSE06's, DD-r²SCAN's, HISS's and r²SCAN's rest on an extended curve."}, {"member": "B_Si–P_Si", "note": "-1 is never the stable charge. Its own record has further notes. HSE06's, DD-r²SCAN's, HISS's and r²SCAN's rest on an extended curve."}, {"member": "C_O–P_Si", "note": "Its own record has further notes.", "HSE06": 1.24, "DD-r²SCAN": 1.28, "HISS": 1.28, "r²SCAN": 1.21}, {"member": "Mg_Si–P_Si", "note": "Its own record has further notes.", "DD-r²SCAN": 1.63, "HISS": 1.51, "r²SCAN": 0.76}, {"member": "P_Si–S_O", "note": "0 is never the stable charge. Its own record has further notes. In P_Si–S_O(-1), S has left its site.", "HSE06": 1.81, "HISS": 1.93, "r²SCAN": 1.75}, {"member": "Ga_Si–P_Si", "note": "-1 is never the stable charge. Its own record has further notes. HSE06's, DD-r²SCAN's, HISS's and r²SCAN's rest on an extended curve."}, {"member": "Ge_Si–P_Si", "note": "0 is never the stable charge. Its own record has further notes.", "HSE06": 1.82, "DD-r²SCAN": 2.0, "HISS": 1.98, "r²SCAN": 1.73}, {"member": "As_Si–P_Si", "note": "-1 is never the stable charge. Its own record has further notes. HSE06's and r²SCAN's rest on an extended curve."}, {"member": "P_Si–Zr_Si", "note": "0 is never the stable charge. Its own record has further notes.", "HSE06": 2.46, "DD-r²SCAN": 2.71, "HISS": 2.65}]}, {"quantity": "the classical barrier to capturing an electron, in eV, where the level is in the gap and the curves give one under 2.5", "methods_and_checks": ["DFT, in supercells of 120 to 224 sites, with the screened hybrid HSE06, r²SCAN with 1/ε∞ of exact exchange (DD-r²SCAN), the middle-range hybrid HISS and plain r²SCAN. Each has its own band edges and its own curves, along the line between the two charges' minima. A small v is a vacancy. These missed their lab check: half of 16 in HSE06 were 0.12 to 2.3 eV where the measured activation energy is under 0.09, so a high one doesn't show that the real capture is slow."], "members": [{"member": "P_Si–v_O", "note": "Its own record has further notes.", "HSE06": 0.01, "HISS": 0.02, "r²SCAN": 0.0}, {"member": "P_Si–H_i", "note": "-1 is never the stable charge. Its own record has further notes. DD-r²SCAN's and r²SCAN's rest on an extended curve."}, {"member": "B_Si–P_Si", "note": "-1 is never the stable charge. Its own record has further notes. HSE06's, DD-r²SCAN's, HISS's and r²SCAN's rest on an extended curve."}, {"member": "C_O–P_Si", "note": "Its own record has further notes."}, {"member": "Mg_Si–P_Si", "note": "Its own record has further notes. HSE06's is over 2.5."}, {"member": "P_Si–S_O", "note": "0 is never the stable charge. Its own record has further notes. In P_Si–S_O(-1), S has left its site. HSE06's rests on an extended curve.", "HSE06": 0.02, "HISS": 0.04, "r²SCAN": 0.0}, {"member": "Ga_Si–P_Si", "note": "-1 is never the stable charge. Its own record has further notes. HSE06's, DD-r²SCAN's, HISS's and r²SCAN's rest on an extended curve."}, {"member": "Ge_Si–P_Si", "note": "0 is never the stable charge. Its own record has further notes. r²SCAN's rests on an extended curve.", "HSE06": 0.04, "HISS": 0.06, "r²SCAN": 0.01}, {"member": "As_Si–P_Si", "note": "-1 is never the stable charge. Its own record has further notes. r²SCAN's rests on an extended curve."}, {"member": "P_Si–Zr_Si", "note": "0 is never the stable charge. Its own record has further notes.", "HSE06": 0.03, "HISS": 0.05, "r²SCAN": 0.0}]}, {"quantity": "the classical barrier to capturing a hole, in eV, where the level is in the gap and the curves give one under 2.5", "methods_and_checks": ["DFT, in supercells of 120 to 224 sites, with the screened hybrid HSE06, r²SCAN with 1/ε∞ of exact exchange (DD-r²SCAN), the middle-range hybrid HISS and plain r²SCAN. Each has its own band edges and its own curves, along the line between the two charges' minima. A small v is a vacancy. These missed their lab check: half of 16 in HSE06 were 0.12 to 2.3 eV where the measured activation energy is under 0.09, so a high one doesn't show that the real capture is slow."], "members": [{"member": "P_Si–v_O", "note": "Its own record has further notes. HSE06's is over 2.5."}, {"member": "P_Si–H_i", "note": "-1 is never the stable charge. Its own record has further notes. HSE06's is over 2.5."}, {"member": "B_Si–P_Si", "note": "-1 is never the stable charge. Its own record has further notes. HSE06's is over 2.5."}, {"member": "C_O–P_Si", "note": "Its own record has further notes. HSE06's is over 2.5. r²SCAN's rests on an extended curve."}, {"member": "Mg_Si–P_Si", "note": "Its own record has further notes. DD-r²SCAN's and r²SCAN's rest on an extended curve."}, {"member": "P_Si–S_O", "note": "0 is never the stable charge. Its own record has further notes. In P_Si–S_O(-1), S has left its site. HSE06's is over 2.5."}, {"member": "Ga_Si–P_Si", "note": "-1 is never the stable charge. Its own record has further notes."}, {"member": "Ge_Si–P_Si", "note": "0 is never the stable charge. Its own record has further notes. HSE06's is over 2.5."}, {"member": "As_Si–P_Si", "note": "-1 is never the stable charge. Its own record has further notes. HSE06's is over 2.5."}, {"member": "P_Si–Zr_Si", "note": "0 is never the stable charge. Its own record has further notes. HSE06's rests on an extended curve."}]}]}